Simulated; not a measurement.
{"formula": "Ni2MnSn", "space_group": "Fm-3m", "property": "relaxed structure and ground state", "method": {"name": "r²SCAN+rVV10", "program": "dft", "spin_orbit_shift_from": {"band gap": "r²SCAN+rVV10+SOC", "formation energy": "r²SCAN+rVV10+SOC"}, "in_general": "The crystal is relaxed with density functional theory in a plane-wave PAW code, using r²SCAN+rVV10, with spin. That is r²SCAN, a meta-GGA functional, with the nonlocal rVV10 term for dispersion forces. DFT starts from a learned potential's guess (PET-MAD or PET-OMat) where that lies near the starting structure, and from the starting structure too where the guess goes far. A few collinear magnetic orders are tried wherever a moment survives, and the relaxation keeps the starting symmetry unless such an order lowers it. All this is at 0 K, for perfectly ordered crystals, without zero-point energy, spin–orbit coupling or a Hubbard U.", "caveats": ["In our tests, without rVV10, r²SCAN made most magnetic metals' net moments too large, a few by over half. A weak moment can be several times too large, and even a large one may not be real."]}, "notes": ["In our tests, without rVV10, r²SCAN made most magnetic metals' net moments too large, a few by over half. A weak moment can be several times too large, and even a large one may not be real."], "values": {"volume_Å3_per_atom": 13.47, "density_g_per_cm3": 8.97, "formation_energy_eV_per_atom": -0.267, "cohesive_energy_eV_per_atom": 4.45, "band_gap_eV": 0.0, "formation_energy_with_spin_orbit_eV_per_atom": -0.264, "band_gap_with_spin_orbit_eV": 0.0, "magnetic_order": "ferromagnetic", "net_spin_moment_μB_per_formula_unit": 4.41, "largest_atomic_spin_moment_μB": 3.82}, "structure": {"cell": {"a": 5.996}, "sites": [["Ni", "8c", 0.25, 0.25, 0.25], ["Mn", "4a", 0, 0, 0], ["Sn", "4b", 0.5, 0.5, 0.5]], "relaxed_in": "r²SCAN+rVV10", "starting_structure": "a measured one from the Crystallography Open Database", "before_relaxation": {"space_group": "Fm-3m", "cell": {"a": 6.06}, "sites": [["Ni", "8c", 0.25, 0.25, 0.25], ["Mn", "4a", 0, 0, 0], ["Sn", "4b", 0.5, 0.5, 0.5]]}}, "measured": ["Measured at an unlisted temperature: a = 6.060 Å (Physica Status Solidi, Sectio A: Applied Research 76, K117, 1983; COD 1537755). The relaxed volume is 3.1% smaller."], "notes_on_the_results": {"notes": ["Relaxed Ni₂MnSn: space group Fm-3m, 4 atoms in the primitive cell, 13.47 Å³ per atom, 8.97 g/cm³", "Neighbours: Ni has 4 Mn at 2.60 Å, 4 Sn at 2.60 Å and 6 Ni at 3.00 Å. Mn has 8 Ni at 2.60 Å and 6 Sn at 3.00 Å. Sn has 8 Ni at 2.60 Å and 6 Mn at 3.00 Å.", "Formation energy: −0.267 eV per atom, from ferromagnetic fcc Ni (space group Fm-3m), antiferromagnetic δ-Mn (space group Im-3m, lower in r²SCAN+rVV10 than its usual form) and grey Sn (space group Fd-3m).", "Magnetism: ferromagnetic, with a net moment of 4.41 μB per formula unit (μ₀M = 0.953 T). The moments within atomic spheres, whose radii are about 0.4 of each atom's shortest bond and so grow with it, are Ni 0.29, Mn 3.82 μB.", "This is the lowest state found from six collinear starts. On the structure relaxed from parallel spins, rougher runs with fewer k-points give the states these energies in meV per Mn, by the share of Mn–Mn pairs that are opposed: parallel, 0; 1/4 at 4.24 Å and half at 6.00 Å, +48; half at 4.24 Å and all at 6.00 Å, +83; 2/3 at 4.24 Å and 1/3 at 6.00 Å, +90. With each relaxed and with the full k-points, the best other state of short period lies 85 meV per Mn higher. An order that turns over less often, as with two layers up and two down, or unevenly, as with one spin in four, lies closer to parallel spins, at +48 meV per Mn in the rougher runs, but isn't counted as the best other state. The list leaves out further states, from +108 up.", "Band gap (r²SCAN+rVV10): none, so it is a metal. The density of states at the Fermi level, averaged over about 0.1 eV, is 0.49 per eV per atom. Its spin polarisation is 22%, in favour of the minority spin.", "In r²SCAN+rVV10 it is a metal with spin–orbit coupling and without it. The coupling raises the density of states at the Fermi level by 0.01 per eV per atom, to 0.50.", "Spin moments in μB with the coupling (and without it, on the same k-mesh), started from the ground state's own along c: Ni 0.31 (0.31), Mn 3.82 (3.82), net 4.45 (4.45) per formula unit. Orbital moments aren't counted.", "In r²SCAN+rVV10 the coupling raises the formation energy by 0.003 eV per atom, to −0.264."]}, "run_times": {"this_calculation": ["r²SCAN+rVV10 single point, 6 runs (spin-polarised): from 3 s (4 atoms, 6×6×6 k-mesh) to 8 s (8 atoms, 432 k-points, light settings) on 4 vCPUs (AMD EPYC), summing to 28 s.", "r²SCAN+rVV10 single point, 3 runs (spin-polarised): from 5 s (8 atoms, 864 k-points) to 10 s (16 atoms, 256 k-points, light settings) on 16 vCPUs, summing to 24 s.", "r²SCAN+rVV10 relaxation (4 atoms, 9×9×9 k-mesh, spin-polarised, 5 steps): 5 s on 4 vCPUs (AMD EPYC).", "r²SCAN+rVV10 relaxation, 2 runs (spin-polarised): 6 s (8 atoms, 392 k-points, 5 steps) and 8 s (4 atoms, 16×16×16 k-mesh, 4 steps) on 16 vCPUs.", "r²SCAN+rVV10 single point (4 atoms, 9×9×9 k-mesh, spin-polarised, light settings): 4 s on 4 vCPUs (AMD EPYC).", "r²SCAN+rVV10 single point with band energies (4 atoms, 16×16×16 k-mesh, bands at 145 k-points, spin-polarised): 10 s on 4 vCPUs (AMD EPYC).", "r²SCAN+rVV10 single point with density of states (4 atoms, 14×14×14 k-mesh, spin-polarised): 8 s on 4 vCPUs (AMD EPYC).", "r²SCAN+rVV10+SOC single point with density of states (4 atoms, 14×14×14 k-mesh): 55 s on 16 vCPUs (AMD EPYC).", "Together these used 28 vCPU-minutes."]}}